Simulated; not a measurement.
{"formula": "Tl2AgCaBr5", "space_group": "Cmc2_1", "property": "effective masses", "method": {"name": "r²SCAN+rVV10 without spin–orbit coupling or phonons, as the bare bands' conductivity masses, averaged over each edge's carriers at 300 K", "program": "The DFT code and BoltzTraP2 26.3.1", "known_error": "Without spin–orbit coupling, masses in compounds of Tl, Pb, Bi, Po or At can be far off, and in our tests on two lead chalcogenides were about four times the measured ones or more."}, "notes": ["A carrier's mass is the harmonic mean over directions.", "The distance to the next band is the least at one k-point, among the states within 0.1 eV of the edge.", "Spin–orbit coupling on its heavy atoms can change the masses markedly.", "Coordinates of k are in the reciprocal axes of the conventional cell.", "The remaining notes are on the crystal's structure and ground state.", "r²SCAN+rVV10 puts Cu's and Ag's filled d levels too high, so such a compound's gap is typically 1 to 2 eV too narrow, and can close.", "With spin–orbit coupling a gap in r²SCAN+rVV10 is usually too narrow, so it needn't be nearer the real one than the gap without."], "caution": "Some of these results are doubtful; see the notes after them.", "structure": {"cell": {"a": 4.324, "b": 18.632, "c": 13.75}, "sites": [["Tl", "4a", 0, 0.1091, 0], ["Tl", "4a", 0, 0.1299, 0.3728], ["Ag", "4a", 0, 0.4765, 0.2381], ["Ca", "4a", 0, 0.2049, 0.6732], ["Br", "4a", 0, 0.052, 0.6342], ["Br", "4a", 0, 0.287, 0.0316], ["Br", "4a", 0, 0.3089, 0.3143], ["Br", "4a", 0, 0.3597, 0.6833], ["Br", "4a", 0, 0.4932, 0.9216]], "relaxed_in": "r²SCAN+rVV10", "starting_structure": "a calculated one from the Alexandria database"}, "values": {"electron_mass_mₑ": 0.65, "electron_masses_by_direction_mₑ": {"along a": 0.39, "along c": 0.51, "along b": 14}, "electron_density_of_states_mass_mₑ": 1.4, "effective_density_of_conduction_states_at_300_K_per_cm3": 4.3e+19, "conduction_bottom_at": "near k = (0.48, 0.03, 0)", "distance_to_the_next_conduction_band_eV": 0.61, "hole_mass_mₑ": 2.6, "hole_masses_by_direction_mₑ": {"along c": 1.6, "along a": 1.9, "along b": 44}, "hole_density_of_states_mass_mₑ": 4.1, "effective_density_of_valence_states_at_300_K_per_cm3": 2.1e+20, "valence_top_at": "Γ", "distance_to_the_next_valence_band_eV": 0.02}, "ground_state": {"method": "r²SCAN+rVV10", "program": "dft", "energy_above_hull_meV_per_atom": 13, "magnetic_order": "none"}, "notes_on_the_results": {"notes": ["HSE06 puts the valence top at zone-boundary point k = (0, 1, 0), so the holes' masses may differ from these.", "The remaining notes are on the crystal's structure and ground state.", "The crystal's relaxation moved far from the starting structure."]}, "run_times": {"this_property": ["r²SCAN+rVV10 single point with band energies, 6 runs (18 atoms, 20 k-points): from 14 s (bands at 28 k-points) to 65 s (bands at 320 k-points) on 16 vCPUs (AMD EPYC), summing to 4.2 min.", "r²SCAN+rVV10 single point with band energies (18 atoms, 20 k-points, bands at 1 k-point): 31 s on 4 vCPUs (Intel Xeon).", "BoltzTraP2, band interpolation and Boltzmann transport (18 atoms, 8 bands, 642 irreducible k-points): 18 s on 4 vCPUs (AMD EPYC).", "Together these used 70 vCPU-minutes."]}}